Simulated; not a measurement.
{"formula": "TaW", "space_group": "P4/nmm", "property": "plasma frequency and Fermi velocity", "method": {"name": "r²SCAN", "program": "The DFT code and BoltzTraP2 26.3.1", "known_error": "In our tests on 28 metals, its plasma frequencies missed the measured ones by 13% in the median and were mostly too high, most of all in the magnets Fe and FeSn, at 1.7 and 2.6 times the measured."}, "notes": ["BoltzTraP2 interpolated the bands from 264 irreducible k-points. The sums over the Fermi surface are at 300 K, without spin–orbit coupling. The plasma frequency is Drude's, unscreened. All electrons are taken to have one mean free path λ, which isn't calculated. Correlations that make electrons heavier are left out."], "values": {"plasma_frequency_eV": 7.43, "rms_fermi_velocity_1e5_m_per_s": 7.81, "resistivity_times_mean_free_path_1e-16_ohm_m2": 7.3, "lowest_plasma_frequency_eV": 7.17, "highest_plasma_frequency_eV": 7.56, "resistivity_times_mean_free_path_along_best_axis_1e-16_ohm_m2": 7.03, "resistivity_times_mean_free_path_along_worst_axis_1e-16_ohm_m2": 7.89}, "structure": {"origin_choice": 2, "cell": {"a": 3.208, "c": 6.541}, "sites": [["Ta", "2c", 0.25, 0.25, 0.1316], ["W", "2c", 0.25, 0.25, 0.6177]], "relaxed_in": "r²SCAN", "starting_structure": "a calculated one from the Alexandria database"}, "ground_state": {"method": "r²SCAN", "program": "dft", "energy_above_hull_meV_per_atom": 24, "magnetic_order": "none"}, "notes_on_the_results": {"notes": ["The plasma frequency is 7.56 eV in the ab plane and 7.17 along c, with a root mean square of 7.43.", "The resistivity times λ is 7.03 × 10⁻¹⁶ Ω m² in the ab plane and 7.89 along c, with a harmonic mean of 7.30.", "The remaining notes are on the crystal's structure and ground state.", "The crystal lies 24 meV per atom above another structure of this formula, one from OQMD in space group Imma."]}, "run_times": {"this_property": ["r²SCAN single point with band energies, 3 runs (4 atoms, 648 k-points): from 5 s (bands at 108 k-points) to 6 s (bands at 320 k-points) on 4 vCPUs (AMD EPYC), summing to 16 s.", "BoltzTraP2, band interpolation and Boltzmann transport, 2 runs (4 atoms, 6 bands): 13 s (264 irreducible k-points) and 14 s (108 irreducible k-points) on 4 vCPUs (Intel Xeon).", "Together these used 2.9 vCPU-minutes."]}}